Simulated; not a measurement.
{"formula": "Mg4Pt2Zn", "space_group": "R-3m", "property": "relaxed structure and formation energy", "method": {"name": "r²SCAN", "program": "our DFT code", "known_error": "On alloys and other crystals with few anions or none in our tests, it missed measured formation enthalpies by 0.05 eV per atom and volumes by 1.5% on average. Its competing phases and elements may have used any of our builds. Put on one zero, their energies agreed within 0.13 meV per atom in nine of ten, but about one magnetic run in fifty ended in another state."}, "notes": ["A learned potential took the relaxation's first steps, and DFT finished it. No distortion of lower symmetry was looked for, except any that an order of spins or orbitals brings, so the crystal may be unstable against one.", "The values with spin–orbit coupling rest on a further run, with no atom moved. All the others leave it out. In our tests on six compounds, our DFT code and VASP differed by 0.01 eV per atom on average in the coupling's effect on the formation energy.", "The hull is built from a list of measured and predicted phases of these elements, in the same method. Most of those were relaxed by a learned potential and then loosely by DFT, which in a few left the potential's cell as it was.", "In our tests the cohesive energies of 22 transition metals missed by 0.4 eV per atom on average, and a compound carries its elements' errors in proportion.", "The states at the Fermi level are averaged over about 0.1 eV.", "A label such as Mg1 counts that element's sites, in the structure's order.", "The formation energy is relative to hcp Mg, fcc Pt and hcp Zn.", "Our list of phases has no other structure of this formula, so none was compared."], "values": {"formation_energy_eV_per_atom": -0.638, "energy_above_hull_meV_per_atom": 30, "cohesive_energy_eV_per_atom": 3.45, "band_gap_eV": 0.0, "states_at_fermi_level_per_eV_per_atom": 0.35, "unenhanced_sommerfeld_coefficient_mJ_per_K2_per_mol_of_atoms": 0.82, "density_g_per_cm3": 7.45, "volume_Å3_per_atom": 17.6, "magnetic_order": "none", "formation_energy_with_spin_orbit_eV_per_atom": -0.614, "band_gap_with_spin_orbit_eV": 0.0, "states_at_fermi_level_with_spin_orbit_per_eV_per_atom": 0.34, "dimensions_of_bonding": 3, "is_polar": false, "nearest_neighbours_Å": {"Mg–Pt": 2.63, "Mg–Zn": 2.78}, "neighbours": {"Mg1": "4 Pt (1 at 2.68 and 3 at 2.85 Å), 1 Zn at 2.78 Å and 6 Mg (3 at 3.00 and 3 at 3.07 Å)", "Mg2": "4 Pt (3 at 2.63 and 1 at 2.73 Å), 3 Zn at 2.83 Å and 3 Mg at 3.07 Å", "Pt": "8 Mg at 2.63 to 2.85 Å and 3 Zn at 3.04 Å", "Zn": "8 Mg (2 at 2.78 and 6 at 2.83 Å) and 6 Pt at 3.04 Å"}, "lowest_mixture_of_other_formulas": [{"formula": "Mg2PtZn", "space_group": "Cmcm", "share_of_atoms": 0.571, "formation_energy_eV_per_atom": -0.615, "structure_is_by_analogy": true}, {"formula": "Mg2Pt", "space_group": "I4/mcm", "share_of_atoms": 0.429, "formation_energy_eV_per_atom": -0.739, "structure_is_from": "the Materials Project"}], "energy_above_that_mixture_meV_per_atom": 30}, "structure": {"cell": {"a": 4.49, "c": 21.175}, "sites": [["Mg", "6c", 0, 0, 0.1312], ["Mg", "6c", 0, 0, 0.3869], ["Pt", "6c", 0, 0, 0.2579], ["Zn", "3a", 0, 0, 0]], "relaxed_in": "r²SCAN", "before_relaxation": {"source": "a calculated one from the Alexandria database", "space_group": "R-3m", "cell": {"a": 4.525, "c": 21.363}, "sites": [["Mg", "6c", 0, 0, 0.1312], ["Mg", "6c", 0, 0, 0.3872], ["Pt", "6c", 0, 0, 0.2575], ["Zn", "3a", 0, 0, 0]]}}, "notes_on_the_results": {"notes": ["The relaxed crystal is itself among the listed phases, one from Alexandria.", "No lower state came from starting with parallel or opposed spins."]}, "run_times": {"relaxation_and_ground_state": ["The learned potential PET-MAD, first guess at the structure, which DFT may not use (7 atoms): 15 s on 4 vCPUs (AMD EPYC).", "Our DFT code, r²SCAN single point, 9 runs: from 6 s (7 atoms, 256 k-points, light settings) to 15 s (7 atoms, 256 k-points, spin-polarised, light settings) on 4 vCPUs (AMD EPYC), summing to 1.7 min.", "Our DFT code, r²SCAN single point, 2 runs (14 atoms, 128 k-points, spin-polarised, light settings): 9 to 10 s each on 16 vCPUs (AMD EPYC).", "Our DFT code, r²SCAN relaxation (7 atoms, 338 k-points, 4 steps): 14 s on 4 vCPUs (AMD EPYC).", "Our DFT code, r²SCAN single point with band energies (7 atoms, 392 k-points, bands at 213 k-points): 18 s on 4 vCPUs (AMD EPYC).", "Our DFT code, r²SCAN single point with density of states (7 atoms, 196 k-points, 1,568-point k-mesh for the density of states): 12 s on 4 vCPUs (AMD EPYC).", "Our DFT code, r²SCAN+SOC single point with density of states (7 atoms, 196 k-points, 1,568-point k-mesh for the density of states): 16 s on 16 vCPUs (AMD EPYC).", "Together these used 20 vCPU-minutes."]}}